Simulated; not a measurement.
{"formula": "AlP", "space_group": "F-43m", "property": "lattice thermal conductivity", "of": {"temperature_K": 600}, "method": {"name": "the phonons' Boltzmann equation with three-phonon, four-phonon and isotope scattering, and wave-like tunnelling between branches, on forces from r²SCAN", "program": "The DFT code, phono3py 4.13 and FourPhonon 1.3, with our own scripts for the force constants", "known_error": "In our test of r²SCAN near 300 K on 44 crystals that are bonded in three dimensions, it lay typically 13% above single crystals' measured values and 50% above polycrystals', and one in ten was off by a factor of 2."}, "notes": ["The conductivity is a mean over directions, for the perfect lattice as it is at 0 K, whether or not that survives to this temperature.", "The force constants were fitted to the forces in 76 randomly displaced supercells, with Born charges found by perturbation theory with r²SCAN.", "The strongest bonds set the cubic forces' share, which says little of a loosely held atom.", "The carriers' medians are weighted by the heat that each mode carries, and that of the free path needn't be the product of the other two. These medians follow whichever modes still carry the heat, so more scattering can raise them.", "Branches are counted from the lowest at each wavevector.", "The phonons' mesh has 9,261 wavevectors, and a listed mode's share of the heat is that of all its equivalent wavevectors together. The modes nearest Γ also stand for the longer waves that the mesh misses, so their shares, and those of the lowest frequencies, depend on the mesh. The four-phonon rates are sampled at random, so the lifetime and share of a mode that is scattered mostly that way can be far off.", "Tunnelling between branches is in the conductivity, and is left out of the shares of the heat and of the medians. Tunnelling isn't calculated again for any figure in grains, with one isotope or without four-phonon scattering.", "The grains' walls are taken to scatter every phonon.", "Wavevectors q are in the reciprocal axes of the conventional cell.", "The remaining notes are on the crystal's structure and ground state.", "The gap in r²SCAN is typically 20 to 30% too narrow, by our tests."], "values": {"conductivity_W_per_m_K": 44, "isotopically_pure_conductivity_W_per_m_K": 44, "conductivity_in_100_nm_grains_W_per_m_K": 22, "lattice_thermal_diffusivity_mm2_per_s": 23, "isochoric_heat_capacity_MJ_per_m3_K": 1.91, "heat_carriers": {"median_free_path_nm": 75, "median_speed_km_per_s": 4.3, "median_lifetime_ps": 13, "percent_of_heat_capacity_that_carries_half_the_heat": 2.7}, "frequency_below_which_heat_is_carried_cm-1": {"50%": 114, "90%": 212}, "percent_of_heat_by_frequency_cm-1": {"0 to 50": 19, "50 to 100": 26, "100 to 150": 23, "150 to 200": 21, "200 to 250": 5, "250 to 300": 2, "over 300": 4}, "percent_of_heat_by_branch": {"1": 30, "2": 35, "3": 32, "4": 2, "5": 0, "6": 1}, "modes_that_carry_the_most_heat": [{"branch": 3, "at": "q = (1/7, 1/21, 1/21)", "equivalent_wavevectors": 24, "frequency_cm-1": 78, "speed_km_per_s": 8.2, "lifetime_ps": 56, "percent_of_heat": 2.9}, {"branch": 3, "at": "q = (2/21, 0, 0)", "equivalent_wavevectors": 6, "frequency_cm-1": 44, "speed_km_per_s": 7.6, "lifetime_ps": 180, "percent_of_heat": 2.7}, {"branch": 3, "at": "q = (2/21, 2/21, 0)", "equivalent_wavevectors": 12, "frequency_cm-1": 68, "speed_km_per_s": 8.1, "lifetime_ps": 93, "percent_of_heat": 2.5}, {"branch": 3, "at": "q = (1/21, 1/21, 1/21)", "equivalent_wavevectors": 8, "frequency_cm-1": 44, "speed_km_per_s": 8.8, "lifetime_ps": 83, "percent_of_heat": 2.3}, {"branch": 2, "at": "q = (1/21, 1/21, 1/21)", "equivalent_wavevectors": 8, "frequency_cm-1": 22, "speed_km_per_s": 4.2, "lifetime_ps": 330, "percent_of_heat": 2.1}, {"branch": 1, "at": "q = (1/21, 1/21, 1/21)", "equivalent_wavevectors": 8, "frequency_cm-1": 22, "speed_km_per_s": 4.2, "lifetime_ps": 330, "percent_of_heat": 2.1}, {"branch": 1, "at": "q = (5/21, 1/7, 1/21)", "equivalent_wavevectors": 48, "frequency_cm-1": 68, "speed_km_per_s": 4.2, "lifetime_ps": 72, "percent_of_heat": 1.7}, {"branch": 1, "at": "q = (1/7, 1/21, 1/21)", "equivalent_wavevectors": 24, "frequency_cm-1": 44, "speed_km_per_s": 4.9, "lifetime_ps": 79, "percent_of_heat": 1.5}], "heat_capacity_weighted_anharmonic_linewidth_percent_of_frequency": 0.74, "cubic_forces_at_classical_thermal_displacements_percent_of_harmonic": 22, "four_phonon_percent_of_heat_carrying_phonons_scattering": 16, "tunnelling_percent_of_conductivity": 1}, "structure": {"cell": {"a": 5.479}, "sites": [["Al", "4a", 0, 0, 0], ["P", "4c", 0.25, 0.25, 0.25]], "relaxed_in": "r²SCAN", "starting_structure": "a measured one from the Crystallography Open Database"}, "ground_state": {"method": "r²SCAN", "program": "dft", "energy_above_hull_meV_per_atom": 0, "magnetic_order": "none"}, "notes_on_the_results": {"notes": ["The conductivity would be 23% higher without four-phonon scattering, and 3% lower in the relaxation-time approximation.", "Our own correction for the longest sound waves, which phono3py's mesh samples poorly, gives 7% of the conductivity.", "A separate calculation of its harmonic spectrum, by frozen waves, found no imaginary mode at its own wavevectors."]}, "run_times": {"this_property": ["Drawing of randomly displaced supercells: 1 s on 4 vCPUs (AMD EPYC).", "r²SCAN single point, 70 runs: from 4 s (18 atoms, 20 k-points) to 24 s (26 atoms, 18 k-points) on 4 vCPUs, summing to 12 min.", "r²SCAN single point, 10 runs: from 5 s (28 atoms, 18 k-points) to 14 s (30 atoms, 32 k-points) on 16 vCPUs, summing to 75 s.", "r²SCAN DFPT permittivity and Born charges with their ground state (2 atoms, 6×6×6 k-mesh, 6×6×6 k-mesh for the field's response in a reduced basis): 8 s on 4 vCPUs (Intel Xeon 6975P-C).", "phono3py and FourPhonon, phonon Boltzmann transport with three-phonon scattering and randomly sampled four-phonon processes, after a fit of force constants to given forces (2 atoms, 9,261 three-phonon q-points): 2.0 min on 16 vCPUs (AMD EPYC).", "Together these used 1.7 vCPU-hours."]}}